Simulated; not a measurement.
{"formula": "CsGdZnTe2Se", "space_group": "Cmcm", "property": "refractive index and optical absorption", "method": {"name": "r²SCAN+rVV10 by independent particles, moved to HSE06's gap, without excitons, local fields, phonons or spin–orbit coupling", "program": "dft", "known_error": "We have no test on magnets, and in our tests on 54 other crystals with direct gaps over 1.2 eV, it missed the refractive index measured below the gap by 3% on average."}, "notes": ["In a magnet one shift for all transitions is crude, and those within an ion's own shell, which colour many such crystals, are missing. If p, d or f levels of Te form a band edge, spin–orbit coupling mixes them, which can brighten a weak or forbidden transition, though not one that parity forbids, and can shrink the spread between polarisations. r²SCAN+rVV10 misplaces the f levels of Gd, so the transitions from or to them are unreliable.", "The onsets share the error of HSE06's gap. In our tests on 150 semiconductors to which it gave 1 to 4 eV, HSE06 missed the measured gap by 0.3 eV on average, and was up to about 1 eV too narrow in ionic ones.", "The remaining notes are on the crystal's structure and ground state.", "The gap in r²SCAN+rVV10 is typically 20 to 30% too narrow, by our tests.", "With spin–orbit coupling a gap in r²SCAN+rVV10 is usually too narrow, so it needn't be nearer the real one than the gap without.", "r²SCAN+rVV10 can choose the wrong magnetic order, or give one to a crystal that really has none."], "caution": "Some of these results are doubtful; see the notes after them.", "structure": {"cell": {"a": 4.321, "b": 16.365, "c": 11.286}, "sites": [["Cs", "4c", 0, 0.2708, 0.25], ["Gd", "4a", 0, 0, 0], ["Zn", "4c", 0, 0.5428, 0.25], ["Te", "8f", 0, 0.3705, 0.555], ["Se", "4c", 0, 0.9549, 0.25]], "relaxed_in": "r²SCAN+rVV10", "starting_structure": "a calculated one from the Open Quantum Materials Database"}, "values": {"refractive_index_at_long_wavelengths": 2.51, "electronic_permittivity": 6.28, "refractive_index_at_589_nm": 2.81, "refractive_index_at_589_nm_by_polarisation": {"along a": 2.98, "along b": 2.66, "along c": 2.79}, "birefringence_at_long_wavelengths": 0.119, "birefringence_at_589_nm": 0.327, "abbe_number": null, "onset_of_direct_absorption_at_1_per_μm_eV": 2.24, "onset_above_band_gap_eV": 0.16, "onset_of_direct_absorption_at_10_per_μm_eV": 2.64, "direct_absorption_at_589_nm_per_μm": 0.034, "efficiency_of_an_ideal_solar_cell_0.5_μm_thick_by_direct_absorption_percent": 16.6}, "ground_state": {"method": "r²SCAN+rVV10", "program": "dft", "energy_above_hull_meV_per_atom": 3, "magnetic_order": "antiferromagnetic"}, "notes_on_the_results": {"notes": ["Every transition is moved up by 0.38 eV, which makes the least direct gap 2.08 eV, as in HSE06. That is also its band gap.", "The transition across r²SCAN+rVV10's least direct gap is weak: its Kane energy 2|p|²/m is 0.03 eV, as a mean over polarisations (0.08 along a, 0.00 along b and 0.00 along c). The first transition at that point whose mean Kane energy is 1 eV or more lies 0.35 eV higher.", "Some polarisation reaches 1 per μm at 2.19 eV, and at 2.45 eV all of them do, a spread of 0.26 eV. By axis, it is first reached at 2.19 eV along a, 2.45 eV along b and 2.44 eV along c.", "Up to 9 eV, the mean ε₂, smoothed by 0.1 eV, has peaks of 7.2 at 3.9 eV, 7.9 at 4.6 eV and 8.6 at 5.3 eV.", "Light of 589 nm lies above the direct gap, so the index there is the real part of a complex one, which we haven't tested and which can change fast with the wavelength. The mean index rises by 0.3465 from 656 to 486 nm, for an Abbe number of 5.2, which doesn't count, since the crystal absorbs at or near those wavelengths.", "Sunlight (AM1.5G) offers 12.9 mA/cm² above the band gap of 2.08 eV, of which a film 500 nm thick on a mirror, with no reflection at its front, absorbs 10.2. With only the radiative loss of a perfect absorber with that gap, a film's efficiency would be 16.6%.", "Spin–orbit coupling, which is left out, narrows the band gap by an estimated 0.15 eV, and may move the onsets by as much. The absorption at 589 nm could then be much stronger.", "The remaining notes are on the crystal's structure and ground state.", "The ground state's band edges weren't searched for again with spin–orbit coupling, so its gap with that may be too wide."]}, "run_times": {"this_property": ["HSE06 single point with band energies (24 atoms, 8 k-points, bands at 4 k-points, spin-polarised): 2.7 min on 32 vCPUs (Intel Xeon).", "PBEsol+U single point (24 atoms, 4 k-points, spin-polarised): 27 s on 4 vCPUs (Intel Xeon).", "HSE06 single point (24 atoms, 8 k-points, spin-polarised): 40 s on 32 vCPUs (Intel Xeon).", "r²SCAN+rVV10 single point with independent-particle optics (24 atoms, 72 k-points, 359 bands, k·p interpolation between the k-points, spin-polarised): 7.3 min on 16 vCPUs (Intel Xeon).", "r²SCAN+rVV10 single point with independent-particle optics (24 atoms, 72 k-points, 1 k-point for the optics, 95 empty bands, spin-polarised): 78 s on 16 vCPUs (AMD EPYC).", "Together these used 4.1 vCPU-hours."]}}